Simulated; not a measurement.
{"formula": "C16H16O5S", "space_group": "P-1", "property": "refractive index and optical absorption", "method": {"name": "r²SCAN+rVV10 by independent particles, moved to HSE06's gap, without excitons, local fields, phonons or spin–orbit coupling", "program": "dft", "known_error": "In our tests on three crystals of molecules or rare-gas atoms the refractive index was 6 to 9% too high, partly because their relaxed cells are denser than the measured ones."}, "notes": ["Local fields, which are strong in a molecule or a molecular ion, would lower the index most along its bonds, and can halve the birefringence, though they hardly changed a carbonate's.", "The onsets rest on HSE06's gap, which is too narrow in such crystals, and leave out excitons, which lower a real edge and so take back much of that error, or reverse it. In our two tests, that gap lay 0.3 and 0.4 eV above the measured edge of absorption.", "Coordinates of k are in the reciprocal axes of the conventional cell.", "The remaining notes are on the crystal's structure and ground state.", "In a crystal of molecules, the gap in r²SCAN+rVV10 was typically 35 to 45% narrower than by G₀W₀ in our tests."], "values": {"refractive_index_at_long_wavelengths": 1.75, "electronic_permittivity": 3.07, "refractive_index_at_589_nm": 1.8, "refractive_index_at_589_nm_by_polarisation": {"at 50° from c": 1.67, "at 25° from a": 1.83, "at 45° from c": 1.9}, "birefringence_at_long_wavelengths": 0.203, "birefringence_at_589_nm": 0.228, "abbe_number": 20, "onset_of_direct_absorption_at_1_per_μm_eV": 3.81, "onset_above_band_gap_eV": 0.0, "onset_of_direct_absorption_at_10_per_μm_eV": 3.81, "direct_absorption_at_589_nm_per_μm": 0, "efficiency_of_an_ideal_solar_cell_0.5_μm_thick_by_direct_absorption_percent": 0.2}, "structure": {"cell": {"a": 8.413, "b": 9.443, "c": 9.797, "alpha": 75.25, "beta": 84.42, "gamma": 70.13}, "sites": [["C", "2i", 0.0126, 0.0578, 0.2875], ["C", "2i", 0.0385, 0.0155, 0.797], ["C", "2i", 0.0293, 0.5796, 0.1916], ["C", "2i", 0.046, 0.7752, 0.5426], ["C", "2i", 0.1036, 0.8525, 0.6301], ["C", "2i", 0.1597, 0.503, 0.0946], ["C", "2i", 0.2089, 1.0005, 0.7985], ["C", "2i", 0.2156, 0.3415, 0.1167], ["C", "2i", 0.2288, 0.5889, 0.9824], ["C", "2i", 0.2756, 0.8398, 0.6318], ["C", "2i", 0.3275, 0.9141, 0.7166], ["C", "2i", 0.3356, 0.2666, 0.0288], ["C", "2i", 0.3502, 0.5158, 0.8937], ["C", "2i", 0.364, 0.3372, 0.5735], ["C", "2i", 0.4017, 0.3555, 0.917], ["C", "2i", 0.4426, 0.2631, 0.4539], ["H", "2i", -0.0347, 0.701, 0.1424], ["H", "2i", 0.0538, 0.9164, 0.1398], ["H", "2i", 0.0648, 0.4791, 0.7786], ["H", "2i", 0.0878, 0.5752, 0.2883], ["H", "2i", 0.1451, 0.0449, 0.2928], ["H", "2i", 0.1412, 0.7183, 0.4706], ["H", "2i", 0.1639, 0.2746, 0.2051], ["H", "2i", 0.1883, 0.7142, 0.9641], ["H", "2i", 0.2519, 0.0557, 0.865], ["H", "2i", 0.2286, 0.3563, 0.5776], ["H", "2i", 0.3772, 0.1414, 0.0466], ["H", "2i", 0.4068, 0.5815, 0.8085], ["H", "2i", 0.3802, 0.3348, 0.3548], ["H", "2i", 0.3899, 0.4449, 0.5645], ["H", "2i", 0.4283, 0.1488, 0.474], ["H", "2i", 0.459, 0.9038, 0.721], ["O", "2i", 0.0983, 0.2287, 0.453], ["O", "2i", 0.3536, 0.888, 0.1215], ["O", "2i", 0.3711, 0.632, 0.2823], ["O", "2i", 0.3827, 0.7495, 0.5522], ["O", "2i", 0.4342, 0.2263, 0.7038], ["S", "2i", 0.4522, 0.7371, 0.1983]], "relaxed_in": "r²SCAN+rVV10", "starting_structure": "a measured one from the Crystallography Open Database"}, "ground_state": {"method": "r²SCAN+rVV10", "program": "dft", "energy_above_hull_meV_per_atom": 226, "magnetic_order": "none"}, "notes_on_the_results": {"notes": ["Every transition is moved up by 0.84 eV, which makes the least direct gap 3.81 eV, as in HSE06. That is also its band gap, to within 0.02 eV.", "The transition across r²SCAN+rVV10's least direct gap, at the zone-boundary point k = (0.5, 0, 0.5), is weak: its Kane energy 2|p|²/m is 0.52 eV, as a mean over polarisations. The first transition at that point whose mean Kane energy is 1 eV or more lies 1.05 eV higher. But absorption is strong just above that gap, so the transition across the least direct gap doesn't describe the edge.", "Some polarisation reaches 1 per μm at 3.81 eV, and at 4.87 eV all of them do, a spread of 1.06 eV. The first polarisation lies at 25° from a and the last at 17° from a, 41° apart. In between, the strongest absorption falls back to 0.01 per μm, at 4.17 eV.", "Up to 11 eV, the mean ε₂, smoothed by 0.1 eV, has peaks of 1.1 at 4.4 eV, 2.8 at 5.0 eV, 5.3 at 5.9 eV and 2.0 at 6.7 eV."]}, "run_times": {"this_property": ["HSE06 single point with band energies (76 atoms, 12 k-points, bands at 6 k-points): 34 s on 32 vCPUs (Intel Xeon).", "r²SCAN+rVV10 single point with independent-particle optics (76 atoms, 36 k-points, 292 bands, k·p interpolation between the k-points): 96 s on 16 vCPUs (Intel Xeon).", "r²SCAN+rVV10 single point with independent-particle optics (76 atoms, 36 k-points, 1 k-point for the optics, 104 empty bands): 96 s on 16 vCPUs (Intel Xeon).", "Together these used 69 vCPU-minutes."]}}